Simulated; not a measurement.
{"film": "amorphous In–Ga–Zn oxide (In:Ga:Zn = 1:3:6)", "defect": "one added H", "method": "Plane-wave PAW DFT in VASP 6.6.1, with the potentials In_d, Ga_d_GW, Zn, O and H, at 450 eV, in a periodic amorphous cell of about 72 metal atoms, made self-consistent at the one k-point (¼, ¼, ¼). Each run begins with a rough one in PBEsol, which in a charged cell gives a BRMIX warning, as it starts from neutral atoms. Every run is a single point at a structure that r²SCAN relaxed in our DFT code, in a cell that a learned potential had quenched. A defect's structure is a minimum from a search about one site. It needn't be the lowest there, nor its charge the stable one. The cell has one defect for about 100 O, and a uniform background cancels any charge. Its O are matched to the perfect film's by the least movement, which also names any vacant site, and a distance from the defect is from the nearest of that site and its H. r²SCAN and LAK are meta-GGAs, and HSE06 is a screened hybrid. A shift is a core electron's binding energy, as XPS sees it, less its element's mean in the perfect cell. An initial-state shift has no hole, and is that of the depth of r²SCAN's 1s level, for the metals too. A shift with the hole comes from the cost in total energy of taking an electron from one atom's O 1s, In 3d, Ga 2p or Zn 2p shell and out of the cell, while the valence electrons relax, without spin, and the atoms and the other core electrons are held. That cost less the 1s level's depth is set against its mean over eight O, or two atoms of that metal, drawn at random from the perfect cell, and the difference is added to the initial-state shift. A defect's cell is aligned with the perfect one on the levels of the half of the atoms that lie furthest from the defect. The atoms described are any hydroxyl's O, the nearest metal to any H on metal and, where electrons are trapped, the nearby metal or pair of metals whose spheres gain most s electrons in r²SCAN. Beside an H, those must also match the metals that hold the electrons in our DFT code. If that leaves no O or no metal, the most changed one is added, which is that within 4 Å whose 1s level the defect moves most, up or down. In, Ga and Zn count as bonded to O within 2.65, 2.35 and 2.5 Å, and to H within 2.45, 2.2 and 2.25, and H to O within 1.3.", "film's_making": "The film is modelled by 8 cubic, periodic and stoichiometric cells of 154 atoms, with no surface and no hydrogen of their own. A learned potential cooled each from a melt, at 10 K/ps from 1,900 to 700 K, at no pressure. r²SCAN relaxed the cells to zero pressure, though a cube keeps a shear stress of about 1 GPa, and aged them: it put a vacancy (neutral, and +2) or a proton at each O, or a hydride beside each metal atom, relaxed, undid that and relaxed again, and kept any form that was over 0.04 eV lower with no O–O or metal–metal bond. A wider search can still find lower ones. A sputtered or ALD film isn't made so, and its structure may differ.", "known_errors": "An initial-state shift can have the wrong sign beside a defect: in our first 450 or so defects, r²SCAN's hole added 0.4 to 1.0 eV at a hydroxyl, and took 0.3 to 1.0 eV from a metal with trapped electrons, 0.2 ± 0.1 from a hydride's metal and 0.1 ± 0.2 from an O beside a vacancy. Beside a charged defect that was alone, with no free carriers, the shifts would be roughly 0.2 eV higher for each positive charge and lower for each negative one, which can be 100% of them, and that isn't added. The few drawn atoms leave the zero of the shifts with a hole unsure by about 0.04 eV, or 8% of a shift of 0.5 eV. In five defects' cells, a cutoff of 600 eV or four k-points moved r²SCAN's shifts by at most 0.01 eV, or 2% of their mean size. Between gases, such shifts were within about 5% of those of PySCF with all electrons, though each metal had only two or three gases. No larger cell was tried, and no second code has repeated a film.", "lab_check": "Against hydroxyls' measured O 1s shifts in eight crystalline hydroxides and oxyhydroxides, r²SCAN's were 14% (0.16 eV) off on average, mostly too small, which passes our bar of 25%. LAK's and HSE06's were 12% off. In amorphous InGaZnO₄, ZnGa₂O₄ and ZnAl₂O₄, seven separations of O 1s from a metal's line, less the same in that metal's own oxide, were 92% (0.23 eV) off in r²SCAN, which misses that bar, though the sources themselves scatter by 0.1 to 0.3 eV. The shifts of metal–metal bonds in GaSe and InSe had the right sign and were 33% too small, but are too few for a test. No shift at a vacancy or a hydride was checked.", "series": "XPS shifts: added H atoms in amorphous In–Ga–Zn oxide (In:Ga:Zn = 1:3:6)", "cell": {"name": "cell 4, site 107", "atoms_with_no_defect": "In7 Ga21 Zn42 O84", "side_Å": 12.47, "film's_density_g/cm³": 5.44}, "charge": "−1", "hydrogen_is": "a hydroxyl", "atoms_within_4_Å_of_the_defect_or_described_below,_by_their_numbers_in_this_cell,_xyz_in_Å": "H 154: 0.00 0.00 0.00; O 139: 0.76 -0.38 0.48; O 76: -0.45 1.52 -1.25; Zn 50: 1.54 1.23 1.46; Zn 33: 2.03 -1.55 -0.63; Zn 34: 1.57 1.19 -1.83; O 109: -2.25 -1.00 -1.11; O 99: -1.13 -2.22 1.23; Ga 7: 0.62 -1.90 1.94; Ga 10: -2.02 0.75 -1.81; Ga 11: -2.51 -1.06 0.77; O 75: -2.42 0.68 1.38; O 145: 0.03 2.51 1.76; O 98: 2.36 2.04 -0.22; Zn 55: -0.45 3.11 -0.09; Zn 67: -1.21 1.45 2.80; O 114: 0.96 -0.71 3.26; O 107: 3.20 -0.23 -1.35; O 132: 2.11 -2.64 0.98; O 77: 1.57 -2.70 -2.10; O 112: 3.42 -0.03 1.74; Zn 48: 2.71 1.70 -4.01", "about_this_form": ["The perfect film here is a lower form of the cell, to which the search for this defect led, though the drawn atoms are the first form's.", "Its H is bonded as at charge +1, and metals nearby trap the two further electrons. Except in Ga-rich films with no In, such forms nearly always lie over their site's form at +1 in HSE06, even with the Fermi level at the conduction edge."], "atoms": [{"line": "O 1s of atom 139", "is": "a hydroxyl's O", "neighbours_(and_how_many_O_each_metal_has)": "Zn at 2.04 Å (5 O), Zn at 2.05 Å (4 O), Ga at 2.11 Å (5 O); H at 0.974 Å", "from_the_defect_Å": 0.97, "in_the_perfect_film": "Zn at 1.86 Å (3 O), Zn at 2.01 Å (5 O), Ga at 2.11 Å (5 O), Zn at 2.17 Å (4 O)", "moved_from_there_Å": 0.16, "initial-state_shift_in_r²SCAN_eV": 0.85, "of_which_the_change_from_the_perfect_film_eV": 1.05, "shift_with_the_hole_eV": {"r²SCAN": 1.47, "LAK": 1.6, "HSE06": 1.48}}, {"line": "Zn 2p of atom 48", "is": "a metal with a share of the trapped electrons", "neighbours": "O at 2.02, 2.05 and 2.07 Å; nearest metal Zn at 2.51 Å", "from_the_defect_Å": 5.13, "in_the_perfect_film": "O at 1.90, 1.98, 2.01 and 2.09 Å; nearest metal Zn at 2.81 Å", "moved_from_there_Å": 0.43, "s_electrons_gained_in_r²SCAN": 0.07, "initial-state_shift_in_r²SCAN_eV": 0.87, "of_which_the_change_from_the_perfect_film_eV": 0.99, "shift_with_the_hole_eV": {"r²SCAN": 0.17, "LAK": 0.13, "HSE06": 0.13}}, {"line": "Zn 2p of atom 34", "is": "a metal with a share of the trapped electrons", "neighbours": "O at 1.99, 2.13 and 2.22 Å; nearest metal Zn at 2.51 Å", "from_the_defect_Å": 2.69, "in_the_perfect_film": "O at 1.91, 1.92, 1.99 and 2.17 Å; nearest metal Zn at 2.80 Å", "moved_from_there_Å": 0.75, "s_electrons_gained_in_r²SCAN": 0.05, "initial-state_shift_in_r²SCAN_eV": 0.97, "of_which_the_change_from_the_perfect_film_eV": 1.07, "shift_with_the_hole_eV": {"r²SCAN": 0.42, "LAK": 0.41, "HSE06": 0.41}}], "other_atoms_within_4_Å": {"columns": "the atom (and its neighbours), its distance from the defect in Å, its initial-state shift in r²SCAN, and the change in that from the perfect film, in eV", "rows": ["O 76 (GaZn2) 2.01 0.18 0.21", "Zn 50 (5 O) 2.45 -0.08 0.02", "Zn 33 (4 O, was 3 O) 2.63 0.20 -0.85", "O 109 (Ga3) 2.71 0.64 -0.07", "O 99 (Ga2Zn2) 2.78 0.69 0.05", "Ga 7 (5 O) 2.79 0.11 0.08", "Ga 10 (4 O) 2.82 0.33 0.06", "Ga 11 (4 O) 2.83 0.49 0.10", "O 75 (Ga2Zn) 2.87 0.49 0.10", "O 145 (InZn3) 3.06 -0.07 0.10", "O 98 (InGaZn2) 3.13 -0.26 -0.25", "Zn 55 (4 O, was 5 O) 3.15 0.41 0.28", "Zn 67 (4 O) 3.38 -0.20 0.04", "O 114 (Ga2Zn) 3.47 -0.15 0.02", "O 107 (InZn3, was Zn3) 3.48 -0.26 -0.01", "O 132 (Ga2Zn2) 3.52 0.27 0.09", "O 77 (Ga2Zn) 3.76 0.38 -0.15", "O 112 (InGaZn2) 3.84 -0.28 -0.05"]}, "initial-state_shifts_in_r²SCAN_of_the_cell's_83_O_other_than_a_hydroxyl's": {"mean_change_from_the_perfect_film_of_the_11_within_4_Å_eV": 0.0, "greatest_eV": {"here": 0.98, "at_the_same_sites_in_the_perfect_film": 0.87}, "number_over_+0.8_eV": {"here": 2, "at_the_same_sites_in_the_perfect_film": 2}}, "rough_addition_to_the_shifts_beside_the_defect_if_it_were_alone,_with_no_background_or_free_carriers,_as_a_point_charge_in_the_film's_calculated_static_permittivity_eV": -0.24, "mean_seconds_for_one_hole_on_16_vCPUs,_with_the_last_two_starting_from_r²SCAN's_orbitals": {"the start in PBEsol": 263, "r²SCAN": 330, "LAK": 432, "HSE06": 2596}, "run_times": ["r²SCAN ground state, with core levels and field gradients, in VASP, 2 runs (154 to 155 atoms): 439 to 485 s each on 16 vCPUs (Intel Xeon).", "single points with a core hole in r²SCAN, then LAK, then HSE06, in VASP, 3 runs (155 atoms): 3,376 to 3,978 s each on 16 vCPUs (AMD EPYC, Intel Xeon).", "LAK ground state, with core levels and field gradients, in VASP (155 atoms): 949 s on 16 vCPUs (AMD EPYC).", "HSE06 ground state, with core levels and field gradients, in VASP (155 atoms): 2,512 s on 16 vCPUs (AMD EPYC)."]}